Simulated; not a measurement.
{"material": "amorphous SiO₂/largely crystalline HfO₂ with an oxide layer of 50% Ce and 50% In", "family": "dipole layers between amorphous silica and largely crystalline hafnia", "design": {"dopant": "Ce", "codopant": "In", "share": 50}, "added_cations_1e14_per_cm2": {"Ce": 3.63, "In": 3.63}, "method": "Learned potentials made this structure. NEP89 quenched the two films, and PET-MAD relaxed them, and then, with every mass set to 25 u, melted the middle of the stack at 5000 K, held it at 3200 K for 4.5 ps, cooled it to 1400 K in 9 ps and then to 100 K, and relaxed it. r²SCAN at 500 eV (PAW, Γ point, dipole correction) then relaxed it for up to 12 steps, towards 0.12 eV/Å. Atoms tagged 0 stayed where the potentials put them, and those tagged 2 moved as one body. The undoped stacks' and crystalline oxides' values were calculated beforehand in the DFT code, with the same PAW files. A threshold shift is the vacuum step of a blank, which is the same stack with a layer of HfO₂, less this stack's.", "check_against_measurements": "This method missed its check: for six elements, differences between mean shifts were 0.32 V off, where 0.25 was allowed and predicting no change gives 0.44. That supports a large change's direction, and not its size. The other quantities are unchecked. No measured shift was compared for Ce. No measured shift was compared for In.", "limits": "There is no silicon channel, gate metal or fixed charge, and the layer was put at the interface by hand. The potentials have no explicit long-range electrostatics. PET-MAD's energies favour large dipoles more than r²SCAN's do, so it probably exaggerates differences between layers. The slab's free faces can set its gap. The melt's height is fixed by an assumed volume for each oxide, which the added thickness mostly repeats.", "note": "This is one small glass. Its step scatters from glass to glass by 0.6 to 1.2 V, depending on the layer, so only the mean of many is a prediction. A state's shares are as the DFT code divides it among the atoms, and another division would give other shares.", "zero_of_the_shifts": "The blank only adds HfO₂ to HfO₂, which should shift nothing, yet its vacuum step lies 0.26 ± 0.05 V from that of the stack with no layer, for an unknown cause. So the zero of these shifts is unsure by about that much, and those from the blank were mostly more negative than the measured ones.", "threshold_shift_of_all_cells_V": {"mean": -0.339, "standard_error": 0.061, "cells": 121, "mean_from_the_stack_with_no_layer": -0.083}, "r2SCAN": {"vacuum_step_hafnia_less_silica_eV": -0.844, "slab_gap_eV": 1.138, "highest_filled_state_shares": {"O": 0.87, "Si": 0.0, "Hf": 0.04, "Ce": 0.08, "In": 0.0}, "lowest_empty_state_shares": {"O": 0.03, "Si": 0.0, "Hf": 0.0, "Ce": 0.97, "In": 0.0}, "threshold_shift_V": -0.832, "largest_force_left_eV_per_angstrom": 0.082, "dopants": {"Ce": {"effective_coordination_number": 4.92, "oxygen_bond_angstrom": 2.235, "share_of_its_oxygens_on_Si": 0.18, "share_of_its_oxygens_on_Hf": 0.82}, "In": {"effective_coordination_number": 4.49, "oxygen_bond_angstrom": 2.101, "share_of_its_oxygens_on_Si": 0.17, "share_of_its_oxygens_on_Hf": 0.83}}, "Si_O_Si_bridges": 45, "oxygens_on_one_Si": 6, "O_O_bonds": 0}, "structure_from_the_learned_potentials": {"cell_angstrom": [10.5, 10.5, 29.0], "elements": "O O O O Si O O Si Si Si O O Si O O O O Si Si O O O O O Si Si O Si O O O O O Si Si Si O Si Si Si Si O O O O O O Si O O O O O O O O O O Si Si Si O O Si O O Si O O O Si O O O Hf O O Hf O O O Hf O O Hf O Hf Hf O O O O Hf Hf Hf O O O Hf Hf O O O O O O O Hf Hf Hf Hf O O Hf Hf O O O O Hf O O Hf Hf O Hf O Hf O O O Hf O O O O O O Hf O O O O O O Ce O Ce O O Ce O O O O In O O In O O Ce O O In In", "tags": "0100101111100111011011101001101010000000011100100110101000010000011011102121121212222122211211122112222222111111122211111211211212121212222212111111111111111111111111", "positions_angstrom": [[6.782, 2.084, 7.41], [8.65, 8.42, 11.046], [2.41, 1.189, 8.207], [6.141, 0.869, 5.17], [2.594, 4.232, 11.3], [6.708, 7.78, 6.438], [7.237, 3.646, 13.805], [9.215, 2.455, 10.937], [10.425, 4.978, 9.676], [5.771, 8.743, 12.835], [4.058, 1.782, 18.049], [4.824, 8.987, 5.291], [7.979, 6.825, 6.856], [5.405, 2.18, 12.165], [4.822, 6.106, 9.754], [1.281, 4.659, 10.465], [10.348, 5.186, 8.092], [2.477, 0.42, 9.65], [8.596, 7.269, 9.838], [9.706, 1.882, 7.812], [6.058, 4.284, 20.056], [3.193, 7.778, 17.742], [9.9, 6.403, 10.221], [5.014, 4.557, 7.607], [5.276, 0.902, 11.119], [10.426, 5.354, 6.476], [1.465, 5.712, 6.024], [1.247, 1.675, 12.108], [2.175, 9.377, 9.227], [2.702, 5.34, 8.302], [9.472, 3.722, 9.988], [10.083, 3.88, 5.92], [10.264, 2.359, 12.169], [9.359, 0.531, 8.646], [7.016, 2.098, 5.797], [4.957, 0.007, 5.898], [5.346, 5.989, 5.348], [6.513, 0.741, 8.267], [1.21, 9.049, 7.93], [5.143, 7.518, 5.958], [9.977, 2.309, 6.266], [5.728, 10.065, 11.902], [9.036, 6.659, 13.074], [2.333, 2.884, 12.168], [9.336, 6.486, 5.981], [7.905, 10.429, 8.285], [3.804, 0.619, 10.532], [2.366, 6.455, 7.175], [0.948, 1.643, 5.931], [2.967, 10.353, 16.363], [6.147, 1.146, 9.78], [7.331, 5.355, 7.046], [2.973, 5.432, 12.32], [8.602, 1.874, 5.457], [3.724, 3.866, 10.132], [1.222, 7.476, 7.72], [6.362, 3.542, 5.397], [3.753, 7.246, 6.821], [2.174, 0.802, 6.611], [5.9, 6.174, 10.954], [5.979, 4.816, 6.326], [10.334, 9.829, 8.205], [5.356, 10.391, 7.496], [4.13, 4.898, 8.923], [1.809, 9.721, 6.583], [7.286, 6.404, 10.181], [6.558, 3.349, 12.331], [3.577, 0.885, 5.79], [1.333, 0.982, 10.636], [4.739, 8.814, 14.055], [8.774, 8.226, 12.702], [8.545, 7.534, 8.176], [7.646, 5.499, 22.004], [3.793, 6.382, 15.668], [2.394, 6.618, 22.3], [2.368, 6.84, 20.154], [5.03, 3.55, 15.453], [9.396, 1.367, 22.302], [6.032, 1.589, 20.042], [7.644, 8.026, 21.811], [6.753, 6.343, 15.5], [4.144, 4.035, 23.4], [4.136, 2.778, 21.817], [5.894, 7.991, 23.763], [2.394, 1.37, 22.302], [7.849, 1.695, 18.068], [5.896, 6.617, 22.295], [4.143, 9.284, 23.398], [2.397, 5.184, 23.83], [1.427, 5.137, 15.57], [7.402, 9.683, 18.491], [0.641, 8.025, 21.814], [7.797, 8.03, 19.691], [2.226, 5.956, 17.297], [7.568, 3.067, 19.678], [5.897, 5.183, 23.824], [0.642, 2.776, 21.819], [9.58, 1.946, 15.502], [5.903, 0.57, 18.284], [5.895, 1.368, 22.3], [9.395, 2.74, 23.772], [2.392, 7.992, 23.77], [5.894, 10.432, 23.827], [2.395, 10.434, 23.828], [4.144, 0.253, 22.008], [7.644, 2.775, 21.816], [2.262, 4.152, 20.13], [5.389, 5.131, 16.478], [9.468, 0.28, 18.445], [2.567, 0.249, 18.608], [3.959, 8.018, 19.678], [3.942, 5.03, 17.923], [4.471, 9.874, 18.96], [0.644, 9.28, 23.399], [7.645, 9.28, 23.397], [9.395, 10.43, 23.828], [9.214, 4.55, 16.094], [0.954, 4.363, 17.938], [0.795, 9.811, 18.189], [0.635, 3.043, 19.664], [5.875, 7.316, 20.05], [7.645, 0.25, 22.01], [0.704, 8.192, 19.644], [3.757, 8.55, 15.829], [9.394, 7.989, 23.766], [0.515, 3.224, 16.253], [2.214, 1.578, 20.073], [7.646, 4.034, 23.397], [0.439, 1.873, 17.941], [9.393, 5.183, 23.826], [2.015, 2.292, 15.49], [0.645, 4.032, 23.403], [5.979, 1.012, 16.251], [5.893, 2.743, 23.768], [5.548, 7.396, 11.948], [0.645, 0.249, 22.009], [0.646, 5.498, 22.01], [2.393, 2.742, 23.773], [9.396, 6.616, 22.297], [4.136, 8.028, 21.814], [9.439, 1.604, 20.147], [4.143, 5.501, 22.009], [2.368, 9.347, 20.065], [9.422, 6.823, 20.151], [1.923, 8.16, 14.836], [4.128, 3.533, 19.689], [9.25, 1.033, 10.168], [0.598, 10.136, 14.972], [9.838, 9.154, 13.491], [9.231, 9.85, 16.457], [7.491, 8.534, 16.208], [5.588, 8.75, 16.725], [0.579, 7.001, 17.957], [7.319, 8.658, 13.433], [8.038, 7.13, 17.866], [2.365, 6.211, 14.063], [6.021, 4.781, 11.793], [1.434, 0.623, 13.311], [3.94, 1.828, 15.923], [9.463, 9.329, 19.855], [7.745, 2.702, 11.488], [7.572, 2.57, 15.975], [6.814, 4.025, 17.485], [9.29, 4.1, 19.432], [8.249, 5.421, 14.428], [9.482, 5.642, 18.08]]}, "structure_after_r2SCAN": {"cell_angstrom": [10.5, 10.5, 29.0], "elements": "O O O O Si O O Si Si Si O O Si O O O O Si Si O O O O O Si Si O Si O O O O O Si Si Si O Si Si Si Si O O O O O O Si O O O O O O O O O O Si Si Si O O Si O O Si O O O Si O O O Hf O O Hf O O O Hf O O Hf O Hf Hf O O O O Hf Hf Hf O O O Hf Hf O O O O O O O Hf Hf Hf Hf O O Hf Hf O O O O Hf O O Hf Hf O Hf O Hf O O O Hf O O O O O O Hf O O O O O O Ce O Ce O O Ce O O O O In O O In O O Ce O O In In", "tags": "0100101111100111011011101001101010000000011100100110101000010000011011102121121212222122211211122112222222111111122211111211211212121212222212111111111111111111111111", "positions_angstrom": [[6.782, 2.084, 7.41], [8.627, 8.4, 10.938], [2.41, 1.189, 8.207], [6.141, 0.869, 5.17], [2.568, 4.156, 11.196], [6.708, 7.78, 6.438], [7.049, 3.715, 13.685], [9.168, 2.436, 10.936], [10.369, 4.904, 9.659], [5.774, 8.699, 12.682], [3.799, 1.579, 17.595], [4.824, 8.987, 5.291], [7.979, 6.825, 6.856], [5.317, 2.132, 12.116], [4.809, 6.149, 9.673], [1.222, 4.423, 10.346], [10.348, 5.186, 8.092], [2.451, 0.409, 9.63], [8.62, 7.212, 9.801], [9.706, 1.882, 7.812], [5.83, 4.064, 19.512], [2.912, 7.641, 17.343], [9.926, 6.354, 10.23], [5.014, 4.557, 7.607], [5.234, 0.872, 11.066], [10.426, 5.354, 6.476], [1.465, 5.712, 6.024], [1.24, 1.664, 12.026], [2.163, 9.362, 9.23], [2.702, 5.34, 8.302], [9.311, 3.735, 9.993], [10.083, 3.88, 5.92], [10.273, 2.39, 12.124], [9.359, 0.531, 8.646], [7.016, 2.098, 5.797], [4.957, 0.007, 5.898], [5.346, 5.989, 5.348], [6.513, 0.741, 8.267], [1.21, 9.049, 7.93], [5.143, 7.518, 5.958], [9.977, 2.309, 6.266], [5.763, 10.029, 11.779], [9.093, 6.712, 13.055], [2.358, 2.843, 12.125], [9.336, 6.486, 5.981], [7.905, 10.429, 8.285], [3.757, 0.559, 10.538], [2.366, 6.455, 7.175], [0.948, 1.643, 5.931], [2.678, 10.214, 15.995], [6.096, 1.183, 9.745], [7.331, 5.355, 7.046], [2.876, 5.452, 12.097], [8.602, 1.874, 5.457], [3.742, 3.819, 10.075], [1.222, 7.476, 7.72], [6.362, 3.542, 5.397], [3.753, 7.246, 6.821], [2.174, 0.802, 6.611], [5.914, 6.135, 10.837], [5.979, 4.816, 6.326], [10.334, 9.829, 8.205], [5.356, 10.391, 7.496], [4.13, 4.898, 8.923], [1.809, 9.721, 6.583], [7.328, 6.311, 10.116], [6.456, 3.308, 12.221], [3.577, 0.885, 5.79], [1.285, 1.052, 10.52], [4.765, 8.772, 13.909], [8.781, 8.242, 12.578], [8.545, 7.534, 8.176], [7.361, 5.246, 21.548], [3.525, 6.301, 15.257], [2.11, 6.365, 21.845], [2.103, 6.611, 19.659], [4.632, 3.395, 14.883], [9.112, 1.113, 21.846], [5.755, 1.354, 19.602], [7.359, 7.772, 21.356], [6.425, 6.334, 15.098], [3.86, 3.781, 22.945], [3.851, 2.524, 21.362], [5.61, 7.737, 23.308], [2.109, 1.116, 21.846], [7.542, 1.52, 17.64], [5.612, 6.363, 21.84], [3.859, 9.03, 22.943], [2.112, 4.931, 23.375], [1.18, 5.004, 15.199], [7.158, 9.535, 18.132], [0.357, 7.771, 21.359], [7.516, 7.845, 19.259], [1.976, 5.792, 16.942], [7.315, 2.804, 19.3], [5.613, 4.929, 23.368], [0.358, 2.522, 21.364], [9.424, 1.797, 15.057], [5.586, 0.333, 17.823], [5.611, 1.114, 21.845], [9.111, 2.486, 23.316], [2.107, 7.738, 23.314], [5.61, 10.178, 23.371], [2.111, 10.18, 23.372], [3.859, -0.001, 21.553], [7.359, 2.521, 21.361], [2.013, 3.929, 19.753], [5.063, 4.938, 15.916], [9.171, 0.09, 18.056], [2.295, 0.045, 18.207], [3.696, 7.837, 19.263], [3.725, 4.837, 17.445], [4.173, 9.736, 18.693], [0.36, 9.027, 22.944], [7.361, 9.026, 22.942], [9.111, 10.176, 23.373], [9.018, 4.414, 15.793], [0.772, 4.179, 17.582], [0.508, 9.639, 17.718], [0.367, 2.849, 19.247], [5.602, 7.11, 19.58], [7.361, -0.003, 21.554], [0.431, 7.991, 19.202], [3.516, 8.416, 15.494], [9.109, 7.735, 23.311], [0.268, 3.119, 15.881], [1.908, 1.371, 19.618], [7.362, 3.78, 22.941], [0.09, 1.71, 17.509], [9.109, 4.929, 23.37], [1.724, 2.086, 15.17], [0.361, 3.778, 22.948], [5.728, 0.841, 15.778], [5.609, 2.489, 23.313], [5.577, 7.348, 11.83], [0.361, -0.005, 21.553], [0.362, 5.244, 21.555], [2.109, 2.488, 23.318], [9.112, 6.363, 21.842], [3.852, 7.774, 21.359], [9.145, 1.386, 19.72], [3.859, 5.248, 21.554], [2.052, 9.135, 19.646], [9.122, 6.595, 19.69], [1.704, 8.139, 14.491], [3.862, 3.324, 19.237], [9.228, 1.019, 10.167], [0.43, 10.216, 14.804], [9.792, 9.28, 13.243], [8.87, 9.783, 16.064], [7.134, 8.468, 15.852], [5.254, 8.824, 16.562], [0.294, 6.818, 17.511], [7.31, 8.624, 13.29], [7.779, 7.014, 17.404], [2.005, 6.209, 13.728], [5.963, 4.704, 11.588], [1.459, 0.507, 13.105], [3.693, 1.654, 15.462], [9.21, 9.111, 19.442], [7.702, 2.578, 11.539], [7.361, 2.358, 15.574], [6.547, 3.885, 16.824], [9.015, 3.874, 19.005], [8.085, 5.452, 14.269], [9.19, 5.476, 17.72]]}, "run_times": ["melt and quench of 2 cells with the learned potential PET-MAD, 64 runs (166 atoms): 2,064 to 6,425 s each on 4 vCPUs (AMD EPYC, Intel Xeon).", "r²SCAN relaxation, 127 runs (166 atoms): 439 to 4,465 s each on 16 vCPUs (AMD EPYC, Intel Xeon).", "HSE06 single point, 4 runs (166 atoms): 802 to 1,595 s each on 16 vCPUs (AMD EPYC, Intel Xeon).", "r²SCAN relaxation, with no result as it passed its time limit: 21,604 s on 16 vCPUs (AMD EPYC)."]}